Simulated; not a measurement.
{"formula": "K3AuS13", "space_group": "P2/c", "property": "Mössbauer parameters", "of": {"nucleus": "197Au"}, "method": {"name": "r²SCAN+rVV10", "program": "dft", "known_error": "Those of linear gold(I) were 11 to 38% too small, and those of square-planar gold(III) up to 1.9 mm/s off, most of all where the measured one is near zero."}, "notes": ["Spin–orbit coupling is left out, which can move the gradients at and beside Au. In our tests it moved some heavy elements' by next to nothing, and Bi's in Bi₂Se₃ by over half."], "caution": "The crystal's structure or ground state is in some doubt; see the notes after the results.", "structure": {"cell": {"a": 14.253, "b": 4.684, "c": 12.843, "beta": 93.72}, "sites": [["K", "2e", 0, 0.3114, 0.25], ["K", "4g", 0.2872, 0.278, 0.1755], ["Au", "2b", 0.5, 0.5, 0], ["S", "2f", 0.5, 0.8821, 0.25], ["S", "4g", 0.0812, 0.1899, 0.5818], ["S", "4g", 0.1489, 0.2113, 0.7281], ["S", "4g", 0.1536, 0.4174, 0.4752], ["S", "4g", 0.2653, 0.1583, 0.4318], ["S", "4g", 0.3732, 0.2047, 0.5435], ["S", "4g", 0.4187, 0.3667, 0.8389]], "relaxed_in": "r²SCAN+rVV10", "starting_structure": "a guess, made by putting other elements into another crystal's structure, and relaxing or resizing it with learned potentials"}, "values": {"sites": {"Au": {"isomer_shift_mm_per_s": null, "quadrupole_splitting_mm_per_s": 2.03, "Vzz_1e21_V_per_m2": 19.1, "asymmetry": 0.07, "Vzz_axis": "at 88° to its shortest bond (to S)"}}}, "ground_state": {"method": "r²SCAN+rVV10", "program": "dft", "energy_above_hull_meV_per_atom": 0, "magnetic_order": "none"}, "notes_on_the_results": {"notes": ["The parameters are for atoms at rest. Velocities are for the γ ray of 77.3 keV. The splitting has the sign of eQVzz, for the ground level's tabulated quadrupole moment Q of +547 mb (Stone, IAEA, INDC(NDS)-0833, 2021).", "At Au the isomer shift comes out as +1.65 mm/s.", "By Löwdin's projections in the DFT code, Au's d orbitals hold 9.43 electrons, and dxy + dx²−y² − (dxz + dyz)/2 − dz² is −0.41, with z along the axis of Vzz. These counts move charge from anions to cations, so they compare only between sites with like neighbours, and to about 0.03 electron. A positive imbalance makes Vzz more positive, but uneven p orbitals, which aren't counted, often outweigh it.", "The isomer shift is against a source in Pt, from the density at the nucleus by a straight line that is fitted to the measured shifts of 12 sites. It misses those by nearly a fifth of their range, so the shift isn't given as a value.", "The remaining notes are on the crystal's structure and ground state.", "At its size, the gap in r²SCAN+rVV10 is typically 20 to 40% too narrow, by our tests, and can be under half the real one."]}, "run_times": {"this_property": ["r²SCAN+rVV10 single point with electric field gradients (34 atoms, 48 k-points): 28 s on 4 vCPUs (Intel Xeon).", "r²SCAN+rVV10 single point (34 atoms, 48 k-points): 72 s on 16 vCPUs (Intel Xeon).", "Together these used 21 vCPU-minutes."]}}